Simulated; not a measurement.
{"what": "the O 1s, Hf 4f and Si 2p XPS lines at a defect", "defect": "a vacancy of O", "passivant": "2 H", "place": "0.3 Å into the amorphous HfO₂ from interface 1, amorphous HfO₂ under amorphous SiO₂", "stack": "amorphous HfO₂ on amorphous SiO₂", "series": ["XPS lines: the passivants of one O vacancy (at O71, a vacancy of O) in a stack of amorphous HfO₂ on amorphous SiO₂, by the passivant"], "model": "The clean cell has 225 atoms and is 11.0 × 11.0 Å in the plane. It repeats 12 Å of amorphous HfO₂ and 12 Å of amorphous SiO₂, with no vacuum. The periodic stack has 12 Å of amorphous HfO₂ and 12 Å of amorphous SiO₂, with two abrupt interfaces and no hydrogen. Both glasses were melted and quenched together, with walls to keep their cations from mixing, on the learned potential NEP89, and then annealed on the learned potential PET-MAD, while a restraint kept the layers from polarising along the normal. This one was chosen from 12 that r²SCAN relaxed, by their energies, gaps, built-in fields and odd coordinations. r²SCAN aged it by keeping whichever of 441 local disturbances lowered it, and relaxed its atoms and its period at a fixed area. It is one model of many possible local structures.", "method": "XPS binding energies by ΔSCF in VASP 6.6.1, with plane waves to 420 eV and PAW potentials, in the screened hybrid HSE06, the meta-GGA r²SCAN and the GGA PBEsol, each self-consistent. A binding energy is the total energy with one core electron taken from one atom, less the ground state's, with the atoms held. The valence electrons relax about the hole. The hole is spherical and has no spin, and the other core electrons are frozen, so there are no multiplets, spin–orbit splittings, satellites or widths. The structures were relaxed beforehand in our DFT code's HSE06. The runs have the one k-point (¼, ¼, ¼). The electron leaves the cell, and the hole's periodic images are removed by this study's own solution of Komsa and Pasquarello's model, with the layers' calculated optical permittivities. That leaves a lone hole at its nearest interface, with the thick layer on each side going on for ever, and with any layer of under 8.5 Å between them as it is. No layer has free carriers. The defect has the lowest form that a search found near its site, from starts that were built by rule or proposed by learned potentials. It's named as it was built, and its bonds show what it became. Only a few of the added and near atoms have a hole. Most near ones were picked for a bond to an added atom or for the largest change of their potential in our DFT code, so they aren't typical. Each charge has the spin that a search for lower electronic states found in our DFT code, and keeps it with the hole. Of the charges that stayed at the defect, those given are up to three that HSE06 has lowest as the Fermi level crosses the gap of amorphous HfO₂, with the one at its top, and the neutral one of a bare O vacancy. None under −4 was tried, and those over +4 only for some impurities and added protons. The defect's own images are removed by that model too, with static permittivities, and its cell is lined up with the clean stack at the far atoms. The PAW files are H, Hf_sv_GW, O and Si_GW. VASP's warning from BRMIX comes once, as a charged cell's run starts from neutral atoms' densities, and is harmless there. Where mixing didn't settle, a run went on by direct minimisation, and any error from FEXCP is that first try's.", "known_errors": "Against measurements, this study's HSE06 values (r²SCAN's at metals) were off on average by 0.32 eV (28.4%) in 55 shifts of atoms at interfaces or defects (with the right sign in 50 of the 51 of 0.3 eV or more), 0.33 eV (12.1%) in 16 shifts between layers (with the right sign in 16 of the 16 of 0.3 eV or more) and 0.42 eV (42% of a typical shift of 1 eV) in 38 lines counted from another element's or from a metal's Fermi level. Our marks are 25% with nine right signs in ten for each of the first two groups, and 0.5 eV for the third. By those, the first misses. Without GeO₂'s values, whose miss led us to change Ge's PAW file, the first group was 0.29 eV (26.6%) off, and the first misses. 49 more measured values have no calculated one. A measured peak's assignment to a bonding is itself often inferred, and some were measured on another shell, as Ga's and Ge's 3d. Of the shifts in the first two groups, O's 12 were 0.50 eV (32.1%) off; Si's 36 were 0.20 eV (10.8%) off. As a test of the frozen core, HSE06's shifts between gas molecules were set against all-electron ΔSCF in PySCF: O 1s was, on average over 15 shifts, 0.02 eV (1%) off; Hf 4f was, on average over 3 shifts, 0.29 eV (21%) too large; Si 2p was, on average over 5 shifts, 0.26 eV (12%) too large. In r²SCAN, a cell of twice the area moved six shifts in three clean stacks by up to 0.04 eV (4% of a shift of 1 eV), and a 4 × 4 mesh of k-points by up to 0.01. A shift between two layers includes this model's interface dipole. Its error can only be judged from the band offsets, which have the functional's own error too. In our DFT code's HSE06 its barrier for holes from amorphous HfO₂ into amorphous SiO₂, as a mean over its interfaces, is 0.37 eV (36%) under the median of 2 laboratories' measurements. Over this study's defects the size checks average 0.02, 0.03 and 0.07 eV at charges 0, ±1 and ±2 (about 9, 3 and 6% of the initial-state changes), though far-reaching forms have none. At ±3 and ±4, where few have one, the correction for the defect's images averages 0.4 eV (25%). No higher charge has one, so those are the least sure. ", "notes": ["With the defect in charge +4, the passivant has left the vacancy's neighbours, and bonds only to O193 and O179; 9 bonds beyond the defect's own atoms have formed or broken, so the changes include a rearrangement of the stack.", "With the defect in charge 0, 8 bonds beyond the defect's own atoms have formed or broken, so the changes include a rearrangement of the stack."], "conventions": "A shift is positive where the binding energy is higher, and counts from a layer's mean line in the clean stack: O 1s and Hf 4f from that of the amorphous HfO₂ and Si 2p from that of the amorphous SiO₂. A mean line is that of the layer's regular inner atoms, with their mean initial state and the mean screening of up to three of them. A shift's initial-state part is that of the core's Kohn–Sham level in the ground state, and its final-state part is the rest, which comes from how the hole is screened. Each binding energy is calculated as a difference from the same line in a gas, and put on an absolute scale by the measured O 1s at 539.9 eV in H₂O (as given in Huang, J. Chem. Theory Comput., 20, 7990, 2024) and Si 2p at 107.3 eV in SiH₄ (as given in Ozaki, arXiv:1607.05544, 2016). A shift uses no measured value. The valence edge of amorphous HfO₂ is its bulk's, at the layer's middle in the clean stack, in each functional's own bands, and a crystal's includes spin–orbit coupling. Its distance from this cell's last filled level is our DFT code's, with r²SCAN's for PBEsol. A measurement from the Fermi level is higher by that level's height over the edge. An IAO charge is an atom's charge in our DFT code's intrinsic atomic orbitals, in HSE06, without the hole. Atoms keep their numbers in the clean stack. A depth counts from the plane that divides two layers, which an interface's own atoms can lie on either side of. Interface 1 is amorphous HfO₂ under amorphous SiO₂. Interface 2 is amorphous HfO₂ over amorphous SiO₂. Added atoms follow the last. A change is an atom's binding energy with the defect, less its own in the clean stack. Places in Å count from the defect's centre, with z across the layers. In the model of the images the defect is three Gaussian charges of either sign, at that centre and 4 Å above and below it, which add up to its own and are fitted to the far atoms' levels.", "mean_lines_of_the_clean_stack": [{"line": "Hf 4f", "layer": "amorphous HfO₂", "inner_atoms": 22, "of_which_a_hole_counts_in_the_mean": 3, "shift_eV": "the zero", "Hf 4f binding energy from the valence edge of amorphous HfO₂, less that of gaseous HfF₄ from the vacuum, eV": {"HSE06": -11.5, "r²SCAN": -10.71, "PBEsol": -10.43}, "standard_deviation_of_their_initial_state_shifts_in_PBEsol_eV": 0.26, "slope_of_the_layer's_initial_state_shifts_along_z_in_PBEsol_eV_per_nm": -0.24, "part of the line that is screening by the other layers, in the continuum model, eV": 0.05}, {"line": "O 1s", "layer": "amorphous HfO₂", "inner_atoms": 38, "of_which_a_hole_counts_in_the_mean": 3, "shift_eV": "the zero", "O 1s binding energy from the valence edge of amorphous HfO₂, eV": {"HSE06": 527.54, "r²SCAN": 528.27, "PBEsol": 528.68}, "standard_deviation_of_their_initial_state_shifts_in_PBEsol_eV": 0.28, "slope_of_the_layer's_initial_state_shifts_along_z_in_PBEsol_eV_per_nm": -0.24, "part of the line that is screening by the other layers, in the continuum model, eV": 0.06}, {"line": "Si 2p", "layer": "amorphous SiO₂", "inner_atoms": 16, "of_which_a_hole_counts_in_the_mean": 3, "shift_eV": "the zero", "Si 2p binding energy from the valence edge of amorphous HfO₂, eV": {"HSE06": 100.16, "r²SCAN": 100.88, "PBEsol": 100.97}, "standard_deviation_of_their_initial_state_shifts_in_PBEsol_eV": 0.2, "slope_of_the_layer's_initial_state_shifts_along_z_in_PBEsol_eV_per_nm": -0.17, "part of the line that is screening by the other layers, in the continuum model, eV": -0.11}, {"line": "O 1s", "layer": "amorphous SiO₂", "inner_atoms": 34, "of_which_a_hole_counts_in_the_mean": 3, "shift_eV": {"HSE06": 1.75, "r²SCAN": 1.81, "PBEsol": 1.71}, "O 1s binding energy from the valence edge of amorphous HfO₂, eV": {"HSE06": 529.28, "r²SCAN": 530.08, "PBEsol": 530.39}, "standard_deviation_of_their_initial_state_shifts_in_PBEsol_eV": 0.18, "slope_of_the_layer's_initial_state_shifts_along_z_in_PBEsol_eV_per_nm": -0.17, "part of the line that is screening by the other layers, in the continuum model, eV": -0.1}], "the_same_atoms_in_the_clean_stack": [{"atom": "O193", "place": "2.4 Å into the amorphous HfO₂ from interface 1", "bonds_angstrom": {"Hf8": 1.979, "Hf34": 2.096, "Hf23": 2.117}, "bond_angles_degrees": [104, 106, 150], "iao_charge": -0.76, "O 1s shift, eV": {"HSE06": 0.14, "r²SCAN": 0.14, "PBEsol": 0.11}, "parts_of_PBEsol's_shift_eV": {"initial_state": -0.02, "final_state": 0.13}}, {"atom": "Hf19", "place": "1.3 Å into the amorphous HfO₂ from interface 1", "bonds_angstrom": {"O209": 1.944, "O71": 2.035, "O43": 2.086, "O47": 2.101, "O100": 2.106, "O198": 2.217}, "iao_charge": 1.55, "Hf 4f shift, eV": {"HSE06": -0.2, "r²SCAN": -0.18, "PBEsol": -0.2}, "parts_of_PBEsol's_shift_eV": {"initial_state": -0.38, "final_state": 0.18}}, {"atom": "Si131", "place": "1.1 Å into the amorphous SiO₂ from interface 1", "bonds_angstrom": {"O71": 1.591, "O61": 1.61, "O76": 1.623, "O83": 1.652}, "iao_charge": 1.78, "Si 2p shift, eV": {"HSE06": -0.31, "r²SCAN": -0.33, "PBEsol": -0.34}, "parts_of_PBEsol's_shift_eV": {"initial_state": -0.08, "final_state": -0.26}}], "with_the_defect": [{"charge": "+4", "net_spin_moment_mu_B": 0, "Fermi levels at which our DFT code's HSE06 has it lowest of the charges that stayed at the defect, in eV over the valence edge of amorphous HfO₂ where that layer comes nearest, in a gap of 5.55 eV": [0.0], "place": "0.3 Å into the amorphous HfO₂ from interface 1", "new_bonds_angstrom": {"Hf8–O194": 2.17, "Hf14–O50": 2.26, "Hf39–O105": 2.51, "Si131–O209": 1.7, "O179–H227": 0.98, "O193–H226": 0.97}, "broken_bonds_angstrom": {"Hf9–O204": 3.01, "Hf11–O69": 3.2, "Hf12–O194": 3.87, "Hf20–O50": 3.07, "Hf28–O89": 3.09, "Hf35–O43": 3.18}, "atoms_with_a_hole": [{"atom": "O193", "which": "bonded to the added H", "place": "2.3 Å into the amorphous HfO₂ from interface 1", "bonds_angstrom": {"H226": 0.97, "Hf8": 2.27, "Hf23": 2.389}, "iao_charge": -0.78, "O 1s shift, eV": {"HSE06": 3.0, "r²SCAN": 2.96, "PBEsol": 2.74}, "parts_of_PBEsol's_shift_eV": {"initial_state": 1.96, "final_state": 0.78}, "change_eV": {"HSE06": 2.86, "r²SCAN": 2.82, "PBEsol": 2.63}, "parts_of_PBEsol's_change_eV": {"initial_state": 1.99, "final_state": 0.64}}, {"atom": "Hf19", "which": "3.2 Å from the defect's centre", "place": "1.4 Å into the amorphous HfO₂ from interface 1", "bonds_angstrom": {"O43": 1.936, "O100": 1.95, "O47": 2.065, "O198": 2.088, "O209": 2.125}, "iao_charge": 1.58, "Hf 4f shift, eV": {"HSE06": 1.34, "r²SCAN": 1.3, "PBEsol": 1.23}, "parts_of_PBEsol's_shift_eV": {"final_state": 0.11}, "change_eV": {"HSE06": 1.54, "r²SCAN": 1.48, "PBEsol": 1.42}, "parts_of_PBEsol's_change_eV": {"initial_state": 1.5, "final_state": -0.08}}, {"atom": "Si131", "which": "2.7 Å from the defect's centre", "place": "1.6 Å into the amorphous SiO₂ from interface 1", "bonds_angstrom": {"O61": 1.589, "O83": 1.621, "O76": 1.629, "O209": 1.703}, "iao_charge": 1.79, "Si 2p shift, eV": {"HSE06": 2.11, "r²SCAN": 2.03, "PBEsol": 1.9}, "parts_of_PBEsol's_shift_eV": {"initial_state": 2.09, "final_state": -0.19}, "change_eV": {"HSE06": 2.42, "r²SCAN": 2.36, "PBEsol": 2.25}, "parts_of_PBEsol's_change_eV": {"initial_state": 2.17, "final_state": 0.08}}], "near_atoms_angstrom": {"H226": [-1.25, 1.27, -1.22], "O91": [-1.23, -0.85, -1.81], "O61": [-0.29, 0.43], "O177": [1.71, -1.72, -0.86], "O209": [1.72, 1.8, 0.95], "Si131": [0.33, 1.85, 1.92], "H227": [0.39, -2.5, 1.24], "Hf10": [-0.07, -2.48, -1.5], "O193": [-1.17, 1.89, -1.97], "O100": [1.38, 0.97, -2.5], "O179": [-0.2, -2.95, 0.61], "O83": [-0.77, 2.78, 1.16], "O88": [1.47, -1.41, 2.39], "Hf19": [2.05, 2.18], "Si122": [0.28, -0.73, 3.32], "Hf8": [-0.46, 0.35, -3.47], "O180": [-2.95, 2.93, -0.7], "Hf23": [-1.13, 4.05, -0.95], "Si126": [-1.16, -4.24, 1.2], "Hf34": [-3.36, 1.94, -2.61], "O192": [-0.66, -4.48, 2.69]}, "PBEsol's initial-state changes of the near atoms' lines, with no hole, eV": {"O91 1s": 0.5, "O61 1s": 1.67, "O177 1s": 0.82, "O209 1s": 3.44, "Si131 2p": 2.17, "Hf10 4f": 1.05, "O193 1s": 1.99, "O100 1s": 1.19, "O179 1s": 2.68, "O83 1s": 1.56, "O88 1s": 1.53, "Hf19 4f": 1.5, "Hf8 4f": 0.9, "O180 1s": 1.03, "Hf23 4f": 0.91, "Si126 2p": 1.36, "Hf34 4f": 0.68}}, {"charge": "0", "net_spin_moment_mu_B": 0, "Fermi levels at which our DFT code's HSE06 has it lowest of the charges that stayed at the defect, in eV over the valence edge of amorphous HfO₂ where that layer comes nearest, in a gap of 5.55 eV": [2.95, 4.47], "place": "0.6 Å into the amorphous HfO₂ from interface 1", "new_bonds_angstrom": {"Hf8–H226": 2.01, "Hf9–O100": 2.14, "Hf14–O50": 2.26, "Hf19–H226": 2.0, "Hf19–H227": 2.33, "Hf39–O105": 2.4, "Si131–H227": 1.47}, "broken_bonds_angstrom": {"Hf9–O204": 3.1, "Hf11–O69": 3.25, "Hf20–O50": 3.13, "Hf28–O89": 3.1, "Hf35–O43": 3.0}, "atoms_with_a_hole": [{"atom": "O193", "which": "2.9 Å from the defect's centre", "place": "2.4 Å into the amorphous HfO₂ from interface 1", "bonds_angstrom": {"Hf8": 2.006, "Hf23": 2.106, "Hf34": 2.142}, "bond_angles_degrees": [104, 104, 152], "iao_charge": -0.77, "O 1s shift, eV": {"HSE06": -0.04, "r²SCAN": -0.02, "PBEsol": -0.05}, "parts_of_PBEsol's_shift_eV": {"initial_state": -0.1, "final_state": 0.05}, "change_eV": {"HSE06": -0.18, "r²SCAN": -0.17, "PBEsol": -0.16}, "parts_of_PBEsol's_change_eV": {"initial_state": -0.07, "final_state": -0.09}}, {"atom": "Hf19", "which": "bonded to the added H", "place": "1.5 Å into the amorphous HfO₂ from interface 1", "bonds_angstrom": {"O209": 1.958, "O43": 1.995, "H226": 1.997, "O47": 2.071, "O198": 2.112, "O100": 2.279, "H227": 2.328}, "iao_charge": 1.44, "Hf 4f shift, eV": {"HSE06": -0.08, "r²SCAN": -0.07, "PBEsol": -0.09}, "parts_of_PBEsol's_shift_eV": {"initial_state": -0.12, "final_state": 0.03}, "change_eV": {"HSE06": 0.12, "r²SCAN": 0.11, "PBEsol": 0.11}, "parts_of_PBEsol's_change_eV": {"initial_state": 0.26, "final_state": -0.15}}, {"atom": "Si131", "which": "bonded to the added H", "place": "1.3 Å into the amorphous SiO₂ from interface 1", "bonds_angstrom": {"H227": 1.472, "O61": 1.602, "O76": 1.607, "O83": 1.635}, "iao_charge": 1.58, "Si 2p shift, eV": {"HSE06": -0.22, "r²SCAN": -0.27, "PBEsol": -0.28}, "parts_of_PBEsol's_shift_eV": {"initial_state": 0.15, "final_state": -0.43}, "change_eV": {"HSE06": 0.09, "r²SCAN": 0.06, "PBEsol": 0.06}, "parts_of_PBEsol's_change_eV": {"initial_state": 0.23, "final_state": -0.17}}], "near_atoms_angstrom": {"H227": [-0.09, 0.15, 0.73], "H226": [0.02, -0.38, -1.03], "Hf19": [1.29, 1.15, -0.86], "Si131": [-0.63, 0.71, 1.97], "O209": [2.12, 1.34, 0.91], "O83": [-1.74, 1.79, 1.44], "O193": [-2.01, 1.19, -1.75], "Hf8": [-1.15, -0.36, -2.67], "O47": [0.08, 2.82, -0.96], "O177": [0.95, -2.78, -0.8], "O198": [2.83, -0.27, -1.14], "O91": [-1.92, -1.92, -1.46], "O100": [0.93, 0.38, -2.97], "O61": [-1.31, -0.48, 2.81], "O76": [0.47, 1.48, 2.86], "Si148": [2.04, 1.22, 2.5], "O88": [0.63, -2.2, 2.67], "Hf25": [1.89, -1.77, -2.48], "O220": [-0.05, -2.07, -3.23], "Hf10": [-0.88, -3.61, -1.0], "O48": [2.42, -0.23, 3.07]}, "PBEsol's initial-state changes of the near atoms' lines, with no hole, eV": {"Hf19 4f": 0.26, "Si131 2p": 0.23, "O209 1s": 0.24, "O83 1s": 0.24, "O193 1s": -0.07, "Hf8 4f": -0.13, "O47 1s": 0.08, "O177 1s": -0.07, "O198 1s": -0.04, "O91 1s": -0.32, "O100 1s": -0.08, "O61 1s": 0.29, "O76 1s": 0.31, "Si148 2p": 0.19, "O88 1s": 0.13, "Hf25 4f": 0.05, "O220 1s": -0.14, "Hf10 4f": -0.23, "O48 1s": 0.14}}, {"charge": "−2", "net_spin_moment_mu_B": 0, "Fermi levels at which our DFT code's HSE06 has it lowest of the charges that stayed at the defect, in eV over the valence edge of amorphous HfO₂ where that layer comes nearest, in a gap of 5.55 eV": [4.48, 5.55], "place": "1.1 Å into the amorphous HfO₂ from interface 1", "new_bonds_angstrom": {"Hf8–H227": 1.9, "Hf9–O100": 2.26, "Hf14–O100": 2.72, "Hf19–H226": 1.92, "Hf19–H227": 1.88, "Hf25–H226": 2.01}, "atoms_with_a_hole": [{"atom": "O193", "which": "3.1 Å from the defect's centre", "place": "2.7 Å into the amorphous HfO₂ from interface 1", "bonds_angstrom": {"Hf8": 2.01, "Hf34": 2.02, "Hf23": 2.097}, "bond_angles_degrees": [110, 111, 135], "iao_charge": -0.73, "O 1s shift, eV": {"HSE06": -0.71, "r²SCAN": -0.69, "PBEsol": -0.65}, "parts_of_PBEsol's_shift_eV": {"initial_state": -0.75, "final_state": 0.1}, "change_eV": {"HSE06": -0.85, "r²SCAN": -0.83, "PBEsol": -0.76}, "parts_of_PBEsol's_change_eV": {"initial_state": -0.73, "final_state": -0.03}}, {"atom": "Hf19", "which": "bonded to the added H", "place": "1.4 Å into the amorphous HfO₂ from interface 1", "bonds_angstrom": {"H227": 1.882, "H226": 1.918, "O209": 2.009, "O47": 2.156, "O43": 2.217, "O198": 2.286, "O100": 2.331}, "Hf 4f shift, eV": {"HSE06": -1.81, "r²SCAN": -1.73, "PBEsol": -1.63}, "parts_of_PBEsol's_shift_eV": {"initial_state": -1.37, "final_state": -0.26}, "change_eV": {"HSE06": -1.61, "r²SCAN": -1.55, "PBEsol": -1.43}, "parts_of_PBEsol's_change_eV": {"initial_state": -0.99, "final_state": -0.44}}, {"atom": "Si131", "which": "2.2 Å from the defect's centre", "place": "0.9 Å into the amorphous SiO₂ from interface 1", "bonds_angstrom": {"O61": 1.672, "O76": 1.674, "O83": 1.712}, "bond_angles_degrees": [100, 102, 102], "iao_charge": 1.08, "Si 2p shift, eV": {"HSE06": -2.35, "r²SCAN": -2.4, "PBEsol": -2.2}, "parts_of_PBEsol's_shift_eV": {"initial_state": -1.37, "final_state": -0.83}, "change_eV": {"HSE06": -2.04, "r²SCAN": -2.07, "PBEsol": -1.85}, "parts_of_PBEsol's_change_eV": {"initial_state": -1.29, "final_state": -0.56}}], "near_atoms_angstrom": {"H227": [-0.64, 0.5, -0.41], "H226": [0.69, -0.78, -0.38], "Hf19": [1.14, 1.08, -0.23], "Si131": [-0.45, 0.73, 2.03], "Hf8": [-1.18, -0.21, -2.1], "O100": [0.91, 0.36, -2.44], "O47": [-0.06, 2.85, -0.5], "O91": [-2.13, -1.72, -0.94], "O209": [1.44, 1.38], "Hf25": [1.77, -1.65, -1.84], "O83": [-1.74, 1.82, 1.76], "O177": [0.86, -2.95, -0.3], "O193": [-2.27, 1.39, -1.56], "O198": [3.02, -0.15, -0.67], "O61": [-1.23, -0.47, 2.88], "O220": [-0.22, -2.03, -2.61], "O76": [0.42, 1.49, 3.23], "Hf23": [-2.04, 2.95, -0.18], "Hf10": [-1.05, -3.49, -0.55], "Si148": [2.0, 1.24, 2.95], "O114": [3.38, -2.84, -0.84]}, "PBEsol's initial-state changes of the near atoms' lines, with no hole, eV": {"Hf19 4f": -0.99, "Si131 2p": -1.29, "Hf8 4f": -0.58, "O100 1s": -0.37, "O47 1s": -0.64, "O91 1s": -0.48, "O209 1s": -0.82, "Hf25 4f": -0.39, "O83 1s": -0.68, "O177 1s": -0.63, "O193 1s": -0.73, "O198 1s": -0.44, "O61 1s": -0.83, "O220 1s": -0.36, "O76 1s": -1.08, "Hf23 4f": -0.52, "Hf10 4f": -0.5, "Si148 2p": -0.83, "O114 1s": -0.36}}], "agreement_of_the_functionals_on_the_changes": {"margin": 0.1, "all methods": {"on_each_atom's_sign": {"agree": 8, "disagree": 0, "too_close_to_tell": 1}, "on_each_pair's_order": {"agree": 35, "disagree": 0, "too_close_to_tell": 1}}, "r²SCAN against HSE06": {"on_each_atom's_sign": {"agree": 8, "disagree": 0, "too_close_to_tell": 1}, "on_each_pair's_order": {"agree": 35, "disagree": 0, "too_close_to_tell": 1}, "mean_difference": -0.0156, "mean_absolute_difference_as_percent_of_the_mean_size": 2.7, "mean_absolute_difference_in_changes_between_atoms_as_percent_of_their_mean_size": 2.3}, "PBEsol against HSE06": {"on_each_atom's_sign": {"agree": 8, "disagree": 0, "too_close_to_tell": 1}, "on_each_pair's_order": {"agree": 35, "disagree": 0, "too_close_to_tell": 1}, "mean_difference": -0.00889, "mean_absolute_difference_as_percent_of_the_mean_size": 8.9, "mean_absolute_difference_in_changes_between_atoms_as_percent_of_their_mean_size": 8.7}}, "median minutes for one hole on 32 CPUs, with each functional starting from the last one's orbitals": {"PBEsol": 4.7, "r²SCAN": 5.3, "HSE06": 28.2}, "run_times": ["single points of the ground state in VASP, in PBEsol, then r²SCAN, then HSE06, 4 runs (225 to 226 atoms): 2,423 to 3,460 s each on 32 vCPUs (AMD EPYC).", "single points with a core hole in VASP, in PBEsol, then r²SCAN, then HSE06, 24 runs (225 to 226 atoms): 1,608 to 5,924 s each on 32 vCPUs (AMD EPYC, Intel Xeon).", "single points with a core hole in VASP, in PBEsol, then r²SCAN (226 atoms): 710 s on 32 vCPUs (AMD EPYC)."]}